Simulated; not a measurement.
{"material": "amorphous SiO₂/largely crystalline HfO₂ with an oxide layer of Sr", "family": "dipole layers between amorphous silica and largely crystalline hafnia", "design": {"dopant": "Sr", "codopant": null, "share": 50}, "added_cations_1e14_per_cm2": {"Sr": 7.26}, "method": "Learned potentials made this structure. NEP89 quenched the two films, and PET-MAD relaxed them, and then, with every mass set to 25 u, melted the middle of the stack at 5000 K, held it at 3200 K for 4.5 ps, cooled it to 1400 K in 9 ps and then to 100 K, and relaxed it. r²SCAN at 500 eV (PAW, Γ point, dipole correction) then relaxed it for up to 12 steps, towards 0.12 eV/Å. Atoms tagged 0 stayed where the potentials put them, and those tagged 2 moved as one body. The undoped stacks' and crystalline oxides' values were calculated beforehand in the DFT code, with the same PAW files. A threshold shift is the vacuum step of a blank, which is the same stack with a layer of HfO₂, less this stack's.", "check_against_measurements": "This method missed its check: for six elements, differences between mean shifts were 0.32 V off, where 0.25 was allowed and predicting no change gives 0.44. That supports a large change's direction, and not its size. The other quantities are unchecked. Measured with Sr alone, in other stacks: the most negative of five caps of unknown dose (Kirsch et al., Applied Physics Letters, 2008), whose shifts were 0.25 to 0.6 V in size (Sivasubramani et al., VLSI Symposium 2007).", "limits": "There is no silicon channel, gate metal or fixed charge, and the layer was put at the interface by hand. The potentials have no explicit long-range electrostatics. PET-MAD's energies favour large dipoles more than r²SCAN's do, so it probably exaggerates differences between layers. The slab's free faces can set its gap. The melt's height is fixed by an assumed volume for each oxide, which the added thickness mostly repeats.", "note": "This is one small glass. Its step scatters from glass to glass by 0.6 to 1.2 V, depending on the layer, so only the mean of many is a prediction. A state's shares are as the DFT code divides it among the atoms, and another division would give other shares.", "zero_of_the_shifts": "The blank only adds HfO₂ to HfO₂, which should shift nothing, yet its vacuum step lies 0.26 ± 0.05 V from that of the stack with no layer, for an unknown cause. So the zero of these shifts is unsure by about that much, and those from the blank were mostly more negative than the measured ones.", "threshold_shift_of_all_cells_V": {"mean": -1.185, "standard_error": 0.085, "cells": 127, "mean_from_the_stack_with_no_layer": -0.909}, "r2SCAN": {"vacuum_step_hafnia_less_silica_eV": -0.429, "slab_gap_eV": 3.917, "highest_filled_state_shares": {"Si": 0.0, "O": 0.92, "Hf": 0.01, "Sr": 0.07}, "lowest_empty_state_shares": {"Si": 0.12, "O": 0.65, "Hf": 0.02, "Sr": 0.21}, "threshold_shift_V": -1.051, "largest_force_left_eV_per_angstrom": 0.079, "dopants": {"Sr": {"effective_coordination_number": 4.62, "oxygen_bond_angstrom": 2.497, "share_of_its_oxygens_on_Si": 0.56, "share_of_its_oxygens_on_Hf": 0.6}}, "Si_O_Si_bridges": 41, "oxygens_on_one_Si": 14, "O_O_bonds": 0}, "structure_from_the_learned_potentials": {"cell_angstrom": [10.5, 10.5, 29.0], "elements": "Si O Si O O O O O O Si O O Si O O O Si O O O Si O O O Si O O O O O Si O Si Si Si Si Si Si O O O O O Si Si O O O Si O O Si O Si Si O O Si O Si O O O O Si O O O O O Si O O Hf O O O O O O O O Hf Hf O Hf O O Hf O O O O O O O O O Hf Hf Hf Hf Hf Hf Hf O Hf O O O O O Hf Hf Hf Hf O O O Hf O O O Hf O O O Hf O O O O O Hf Hf O O O O Hf O Hf O O O O Sr Sr O O O Sr O Sr Sr Sr O O Sr Sr", "tags": "0010100110000100011111110000010100001110001101101101011001100100011011102112212211121121212121122212121112211112112122112222112222121221121212211111111111111111", "positions_angstrom": [[4.132, 8.754, 5.871], [2.688, 8.373, 5.169], [6.036, 0.35, 15.928], [7.721, 10.191, 6.232], [6.917, 10.148, 17.125], [3.812, 10.216, 6.478], [1.936, 1.716, 5.989], [5.351, 1.21, 9.649], [1.904, 8.739, 12.164], [5.612, 3.394, 6.582], [0.353, 2.418, 8.079], [10.269, 0.332, 6.585], [8.254, 7.881, 8.406], [9.22, 2.694, 10.257], [8.756, 3.938, 7.841], [3.432, 5.638, 8.289], [9.342, 2.672, 8.672], [3.739, 2.841, 10.227], [4.523, 9.193, 12.089], [5.414, 9.802, 14.799], [3.132, 9.078, 11.189], [6.134, 3.673, 10.887], [8.42, 5.148, 10.896], [1.485, 6.009, 9.727], [0.407, 1.832, 6.54], [3.043, 1.366, 8.258], [9.001, 9.326, 8.389], [4.945, 4.82, 6.159], [0.233, 7.231, 5.49], [2.167, 5.983, 12.322], [9.237, 6.753, 5.929], [3.314, 7.9, 9.979], [8.638, 3.799, 6.214], [2.546, 6.866, 8.914], [3.883, 5.871, 6.734], [1.753, 7.31, 6.016], [0.996, 5.855, 11.247], [9.021, 6.992, 13.892], [2.951, 0.068, 10.508], [9.83, 2.774, 5.713], [2.514, 5.866, 5.839], [5.71, 3.415, 8.187], [0.419, 3.15, 14.423], [4.781, 2.714, 17.214], [7.04, 8.724, 6.013], [8.099, 6.94, 15.199], [9.866, 5.583, 13.623], [8.46, 1.379, 8.194], [5.4, 2.893, 9.734], [6.945, 1.402, 15.15], [4.424, 7.41, 6.759], [8.688, 6.722, 11.148], [5.634, 8.903, 5.208], [4.202, 9.462, 13.733], [9.648, 4.023, 14.097], [9.16, 6.843, 7.552], [8.917, 5.226, 5.501], [3.696, 1.264, 9.713], [7.942, 7.468, 9.925], [3.354, 1.25, 6.69], [6.888, 8.104, 7.534], [10.275, 6.962, 11.251], [7.098, 3.296, 5.917], [4.581, 2.198, 6.178], [8.854, 0.055, 7.344], [3.068, 0.106, 13.88], [8.417, 4.045, 15.157], [1.863, 7.658, 7.636], [8.033, 7.183, 12.556], [3.786, 7.94, 14.15], [9.336, 3.891, 11.311], [8.114, 7.74, 5.266], [9.117, 1.462, 23.777], [0.349, 10.405, 19.693], [2.646, 4.908, 20.247], [6.308, 1.459, 23.827], [9.118, 4.964, 23.774], [7.713, 1.665, 20.125], [1.378, 3.21, 22.015], [3.873, 8.46, 23.778], [8.803, 6.672, 18.611], [3.576, 6.172, 17.536], [1.823, 7.398, 14.074], [10.412, 10.208, 23.404], [4.724, 1.102, 16.686], [9.085, 3.295, 19.664], [3.868, 1.466, 23.773], [7.54, 4.692, 20.169], [7.745, 1.461, 22.304], [7.501, 8.536, 20.112], [3.909, 6.71, 21.818], [6.659, 6.057, 17.403], [9.124, 8.462, 23.778], [6.212, 3.005, 17.988], [1.421, 6.758, 18.725], [3.865, 4.964, 23.779], [6.307, 4.96, 23.828], [3.903, 3.217, 21.818], [8.48, 5.441, 16.789], [5.162, 6.711, 23.404], [6.71, 6.695, 19.276], [2.497, 4.962, 22.302], [1.836, 3.28, 19.406], [10.32, 6.675, 19.883], [3.503, 6.67, 19.451], [6.628, 3.211, 22.014], [10.415, 6.711, 23.399], [0.075, 4.61, 19.962], [1.558, 3.832, 17.561], [0.149, 2.002, 19.563], [5.116, 7.912, 19.118], [9.154, 3.21, 21.82], [1.695, 5.726, 16.949], [5.626, 3.424, 19.847], [7.745, 4.961, 22.304], [7.274, 10.297, 19.157], [9.157, 10.209, 21.82], [1.058, 4.961, 23.825], [5.4, 0.475, 19.423], [3.635, 10.208, 19.719], [1.058, 1.46, 23.831], [6.314, 8.462, 23.829], [6.631, 10.21, 22.012], [5.158, 3.211, 23.402], [4.94, 4.859, 13.455], [1.652, 8.196, 15.842], [6.633, 6.712, 22.017], [5.165, 10.209, 23.402], [1.381, 10.211, 22.016], [3.908, 10.208, 21.821], [0.041, 8.576, 20.247], [9.158, 6.712, 21.818], [3.895, 2.914, 18.63], [2.5, 8.462, 22.304], [2.494, 1.461, 22.305], [9.273, 10.392, 18.477], [5.18, 5.312, 19.755], [1.384, 6.713, 22.01], [10.294, 6.117, 16.457], [10.408, 3.21, 23.404], [2.315, 5.715, 15.02], [7.75, 8.461, 22.305], [1.065, 8.459, 23.827], [2.825, 8.461, 20.281], [10.203, 8.104, 13.911], [0.384, 4.342, 11.357], [4.87, 5.852, 11.494], [6.476, 3.132, 13.527], [2.559, 1.374, 20.264], [0.056, 0.196, 15.452], [1.931, 10.188, 18.495], [9.841, 8.629, 16.523], [8.894, 3.302, 12.751], [4.967, 6.138, 15.579], [0.495, 0.019, 13.235], [2.813, 3.744, 13.935], [8.905, 3.74, 17.777], [4.423, 3.581, 15.931], [2.302, 0.037, 16.19], [9.069, 1.757, 16.36]]}, "structure_after_r2SCAN": {"cell_angstrom": [10.5, 10.5, 29.0], "elements": "Si O Si O O O O O O Si O O Si O O O Si O O O Si O O O Si O O O O O Si O Si Si Si Si Si Si O O O O O Si Si O O O Si O O Si O Si Si O O Si O Si O O O O Si O O O O O Si O O Hf O O O O O O O O Hf Hf O Hf O O Hf O O O O O O O O O Hf Hf Hf Hf Hf Hf Hf O Hf O O O O O Hf Hf Hf Hf O O O Hf O O O Hf O O O Hf O O O O O Hf Hf O O O O Hf O Hf O O O O Sr Sr O O O Sr O Sr Sr Sr O O Sr Sr", "tags": "0010100110000100011111110000010100001110001101101101011001100100011011102112212211121121212121122212121112211112112122112222112222121221121212211111111111111111", "positions_angstrom": [[4.132, 8.754, 5.871], [2.688, 8.373, 5.169], [6.108, 0.236, 16.008], [7.721, 10.191, 6.232], [6.838, 9.885, 17.197], [3.812, 10.216, 6.478], [1.936, 1.716, 5.989], [5.387, 1.073, 9.488], [1.872, 8.768, 12.188], [5.612, 3.394, 6.582], [0.353, 2.418, 8.079], [10.269, 0.332, 6.585], [8.254, 7.881, 8.406], [9.187, 2.69, 10.246], [8.756, 3.938, 7.841], [3.432, 5.638, 8.289], [9.342, 2.672, 8.672], [3.873, 2.751, 10.22], [4.475, 9.184, 12.162], [5.421, 9.82, 14.787], [3.117, 9.042, 11.223], [6.296, 3.384, 10.886], [8.321, 5.16, 10.878], [1.485, 5.972, 9.702], [0.407, 1.832, 6.54], [3.043, 1.366, 8.258], [9.001, 9.326, 8.389], [4.945, 4.82, 6.159], [0.233, 7.231, 5.49], [2.045, 6.025, 12.28], [9.237, 6.753, 5.929], [3.28, 7.884, 9.995], [8.638, 3.799, 6.214], [2.546, 6.866, 8.914], [3.883, 5.871, 6.734], [1.753, 7.31, 6.016], [0.892, 5.862, 11.196], [8.983, 6.926, 13.925], [2.998, 0.023, 10.491], [9.83, 2.774, 5.713], [2.514, 5.866, 5.839], [5.71, 3.415, 8.187], [0.21, 2.973, 14.479], [4.829, 2.57, 17.376], [7.04, 8.724, 6.013], [8.044, 6.884, 15.216], [9.822, 5.506, 13.656], [8.46, 1.379, 8.194], [5.542, 2.725, 9.686], [7.135, 1.248, 15.328], [4.424, 7.41, 6.759], [8.601, 6.728, 11.148], [5.634, 8.903, 5.208], [4.157, 9.544, 13.763], [9.517, 3.954, 14.11], [9.16, 6.843, 7.552], [8.917, 5.226, 5.501], [3.748, 1.186, 9.68], [7.901, 7.495, 9.916], [3.354, 1.25, 6.69], [6.888, 8.104, 7.534], [10.196, 6.967, 11.171], [7.098, 3.296, 5.917], [4.581, 2.198, 6.178], [8.854, 0.055, 7.344], [3.109, 0.275, 13.922], [8.273, 3.997, 15.147], [1.863, 7.658, 7.636], [8.025, 7.171, 12.585], [3.557, 8.128, 14.34], [9.222, 3.897, 11.299], [8.114, 7.74, 5.266], [9.027, 1.359, 23.81], [0.351, 10.323, 19.698], [2.56, 4.794, 20.263], [6.218, 1.357, 23.86], [9.028, 4.862, 23.808], [7.697, 1.524, 20.187], [1.288, 3.108, 22.048], [3.783, 8.358, 23.811], [8.688, 6.579, 18.644], [3.504, 6.19, 17.524], [1.735, 7.238, 14.066], [10.322, 10.106, 23.437], [4.789, 1.008, 16.736], [8.99, 3.191, 19.683], [3.778, 1.364, 23.806], [7.428, 4.593, 20.215], [7.655, 1.359, 22.337], [7.417, 8.439, 20.148], [3.819, 6.607, 21.851], [6.528, 6.002, 17.421], [9.034, 8.36, 23.811], [6.209, 2.866, 18.206], [1.32, 6.643, 18.774], [3.775, 4.862, 23.812], [6.217, 4.857, 23.861], [3.813, 3.115, 21.851], [8.348, 5.329, 16.833], [5.072, 6.608, 23.437], [6.588, 6.639, 19.292], [2.406, 4.86, 22.335], [1.75, 3.204, 19.345], [10.208, 6.586, 19.919], [3.381, 6.582, 19.469], [6.538, 3.109, 22.048], [10.325, 6.608, 23.432], [-0.024, 4.507, 19.982], [1.553, 3.798, 17.501], [0.062, 1.926, 19.409], [4.988, 7.869, 19.175], [9.064, 3.107, 21.854], [1.61, 5.785, 16.908], [5.516, 3.392, 19.99], [7.655, 4.859, 22.337], [7.257, 10.198, 19.198], [9.067, 10.107, 21.853], [0.968, 4.859, 23.858], [5.36, 0.34, 19.456], [3.601, 10.08, 19.769], [0.968, 1.357, 23.864], [6.224, 8.36, 23.862], [6.541, 10.108, 22.045], [5.067, 3.109, 23.435], [4.645, 4.369, 13.467], [1.483, 7.766, 15.975], [6.543, 6.61, 22.05], [5.075, 10.107, 23.435], [1.291, 10.109, 22.049], [3.818, 10.105, 21.854], [-0.056, 8.5, 20.234], [9.068, 6.61, 21.851], [3.843, 2.785, 18.709], [2.41, 8.36, 22.337], [2.404, 1.359, 22.338], [9.248, 10.291, 18.478], [5.074, 5.264, 19.788], [1.294, 6.61, 22.043], [10.156, 5.946, 16.522], [10.318, 3.107, 23.437], [2.279, 5.538, 14.959], [7.659, 8.359, 22.338], [0.974, 8.357, 23.86], [2.707, 8.362, 20.321], [10.204, 8.003, 13.942], [0.276, 4.358, 11.311], [4.307, 5.068, 11.41], [6.436, 2.894, 13.647], [2.41, 1.232, 20.287], [0.323, -0.002, 15.584], [1.919, 10.06, 18.495], [9.714, 8.533, 16.59], [8.796, 3.289, 12.732], [4.881, 5.949, 15.562], [0.567, 0.05, 13.342], [2.749, 3.222, 14.567], [8.793, 3.64, 17.795], [4.568, 3.512, 16.125], [2.524, -0.6, 16.266], [9.4, 1.71, 16.438]]}, "run_times": ["melt and quench of 2 cells with the learned potential PET-MAD, 64 runs (160 atoms): 2,060 to 5,392 s each on 4 vCPUs (AMD EPYC, Intel Xeon).", "r²SCAN relaxation, 127 runs (160 atoms): 83 to 706 s each on 16 vCPUs (AMD EPYC, Intel Xeon).", "HSE06 single point, 4 runs (160 atoms): 406 to 810 s each on 16 vCPUs (AMD EPYC, Intel Xeon)."]}